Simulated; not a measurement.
{"formula": "SrCa3Ni2", "space_group": "C2/m", "property": "orbital make-up of the electronic states", "method": {"name": "r²SCAN+rVV10, with Löwdin's projections of the states", "program": "our DFT code", "known_error": "In our tests on 61 crystals, our DFT code and VASP agreed within 0.05 eV on a centre and 1 point on a share nine times in ten, but another choice of orbitals often changes a share by 10 to 60% of itself, and typically moves a centre by 0.1 eV, or by 0.3 for an early metal's d and 0.7 for a metal's p."}, "notes": ["Our DFT code projects the states on free atoms' orbitals, made orthogonal by Löwdin's method, and our own script averages over energy, so counts and shares are approximate.", "A shell's centre is the mean energy of the middle 80% of its filled states, over all its element's atoms, and its marks are the means around their 10% and 90% points. Its count includes its share of the bonds, so a formally empty shell has one too.", "Energies are from the Fermi level, and states are counted down to −12 eV. A shell may have gaps between its marks, so its centre is a mean and needn't be a level. Weight in a distant band can pull a mark far out, and the centre too.", "Densities of states are of both spins, and are converged to about 5%, except beside narrow peaks and in dips. Those at the Fermi level are averaged over about 0.1 eV, so beside a steep edge they take in its tail.", "The rest of the states lies in shells that aren't named, such as most elements' outer s, or in no orbital, as between the atoms. Most metals' empty p shells aren't projected on, so their neighbours' counts and shares take in part of that weight.", "The empty d shells of Sr and Ca are projected on for the shares, and not for the counts.", "The d shells of Sr and Ca are wide enough to take in part of the neighbours' states, so their weight at the Fermi level can be too high."], "caution": "The crystal's structure or ground state is in some doubt; see the notes after the results.", "values": {"filled_shells": {"Ni 3d": {"electrons_per_atom": 9.1, "centre_eV": -1.67, "lower_mark_eV": -2.6, "upper_mark_eV": -0.7}}, "states_at_the_fermi_level_per_eV_per_atom": 0.63, "mean_states_per_eV_per_atom_in_ranges_from_the_fermi_level": {"−1.5 to 0 eV": 1.26, "−0.3 to 0 eV": 0.64, "0 to 0.3 eV": 0.72, "0 to 1.5 eV": 0.99}, "shares_at_the_fermi_level_percent": {"Ni 3d": 30, "Ca 3d": 29, "Sr 4d": 13, "the rest": 28}, "states_at_the_fermi_level_per_eV_per_atom_of_its_element": {"Sr 4d": 0.51, "Ca 3d": 0.37, "Ni 3d": 0.57}}, "structure": {"cell": {"a": 17.418, "b": 4.043, "c": 12.315, "beta": 122.66}, "sites": [["Sr", "4i", 0.1566, 0, 0.2451], ["Ca", "4i", 0.1608, 0, 0.7565], ["Ca", "4i", 0.4087, 0, 0.5504], ["Ca", "4i", 0.4089, 0, 0.0622], ["Ni", "4i", 0.2378, 0, 0.0337], ["Ni", "4i", 0.2378, 0, 0.533]], "relaxed_in": "r²SCAN+rVV10", "starting_structure": "a calculated one from the Alexandria database"}, "ground_state": {"method": "r²SCAN+rVV10", "program": "our DFT code", "energy_above_hull_meV_per_atom": 38, "magnetic_order": "antiferromagnetic"}, "notes_on_the_results": {"notes": ["Within 1.5 eV of the Fermi level the density of states, per eV and atom and averaged over about 0.1 eV, is highest (1.95) at the lower end of that range. Within 1.5 eV of the Fermi level it is lowest (0.60) at −0.10 eV.", "The remaining notes are on the crystal's structure and ground state.", "DFT often gives a metal weak moments that the real one lacks, so this one's may not be real."]}, "run_times": {"this_property": ["Our DFT code, r²SCAN+rVV10 single point with density of states, 2 runs (24 atoms, 81 k-points, 480-point k-mesh for the density of states, spin-polarised): 11 to 14 min each on 32 vCPUs (AMD EPYC).", "Of these, the runs added for the analysis of the shells (methods run: r²SCAN+rVV10) used 7.6 vCPU-hours.", "Of these, the runs added for the analysis of the Fermi level (methods run: r²SCAN+rVV10) used 5.8 vCPU-hours.", "A calculation may also rest on runs that weren't added for it."]}}